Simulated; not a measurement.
{"formula": "MnNi3Ga", "space_group": "C2/c", "property": "magnetic moments under pressure", "method": {"name": "r²SCAN, from cells of slightly less and more volume with the shape and atoms relaxed, at 0 K", "program": "dft", "known_error": "In our tests of r²SCAN on three strongly magnetic metals, the net moment's fall with pressure was within 12% of the measured one in two of them, but three times too small in YFe₂, and in 29 crystals whose d ln m/d ln V was 1 or more, another meta-GGA found no magnetic order in half, and typically differed by a factor of two in the rest."}, "notes": ["The remaining notes are on the crystal's structure and ground state.", "r²SCAN can give a metal moments that are too large, or that the real one lacks, and can choose the wrong order."], "values": {"log_moment_slope_with_log_volume": 0.82, "hydrostatic_bulk_modulus_GPa": 173}, "structure": {"cell": {"a": 4.242, "b": 13.205, "c": 4.238, "beta": 102.11}, "sites": [["Mn", "4e", 0, 0.1473, 0.25], ["Ni", "4e", 0, 0.55, 0.25], ["Ni", "4e", 0, 0.7498, 0.25], ["Ni", "4e", 0, 0.9502, 0.25], ["Ga", "4e", 0, 0.3547, 0.25]], "relaxed_in": "r²SCAN", "starting_structure": "a calculated one from the Alexandria database"}, "ground_state": {"method": "r²SCAN", "program": "dft", "energy_above_hull_meV_per_atom": 51, "magnetic_order": "antiferromagnetic"}, "notes_on_the_results": {"notes": ["With 2% less and more volume (steps of 0.02 in ln V), and the shape and atoms relaxed, in the same magnetic order, the pressure changes by +3.63 and −3.30 GPa, which is a bulk modulus of 173 GPa. Each 1% of volume changes a by 0.28%, b by 0.39% and c by 0.28%, and the angles too.", "The integral of the spin density's size, which is 1.04 μB per atom, changes by −1.63% when squeezed and by +1.63% when stretched, so d ln m/d ln V is 0.82."]}, "run_times": {"this_property": ["r²SCAN relaxation in a fixed cell, 9 runs (20 atoms, 420 k-points, spin-polarised): from 50 s (1 step) to 1.7 min (3 steps) on 16 vCPUs (AMD EPYC), summing to 11 min."]}}